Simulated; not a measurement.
{"formula": "CoRuIr6", "space_group": "P4/mmm", "property": "altermagnetism and spin splitting", "method": {"name": "r²SCAN", "program": "dft", "known_error": "Its classing of a given order agreed with a second analysis for all 137 antiferromagnets in our tests, so it is as sure as the calculated order and structure."}, "notes": ["In the calculated order, spins are opposed in half of the Co–Co pairs at 3.81 Å and in all at 5.39 Å. The real crystal's pattern can be another.", "The values leave out spin–orbit coupling.", "The remaining notes are on the crystal's structure and ground state.", "r²SCAN puts the magnetic metals Cr, Fe and Co too low in energy beside many of their compounds, so one that has been made can seem unstable, most of all where that element is among its competing phases.", "r²SCAN can give a metal moments that are too large, or that the real one lacks, and can choose the wrong order."], "values": {"is_altermagnet": false, "largest_spin_moment_within_a_sphere_μB": 2.08}, "structure": {"cell": {"a": 3.808, "c": 7.604}, "sites": [["Co", "1a", 0, 0, 0], ["Ru", "1b", 0, 0, 0.5], ["Ir", "1c", 0.5, 0.5, 0], ["Ir", "1d", 0.5, 0.5, 0.5], ["Ir", "4i", 0, 0.5, 0.2495]], "relaxed_in": "r²SCAN", "starting_structure": "a calculated one from the Alexandria database"}, "ground_state": {"method": "r²SCAN", "program": "dft", "energy_above_hull_meV_per_atom": 9, "magnetic_order": "antiferromagnetic"}, "notes_on_the_results": {"notes": ["It isn't an altermagnet, since a translation takes one spin's atoms to the other's, which makes the two spins' bands the same at every k-point. None of the orders that were searched is one."]}}